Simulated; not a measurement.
{"formula": "ZrPtSi", "space_group": "Pnma", "property": "surface energy and work function", "of": {"face": "(1 0 0)", "termination": "Zr, with Pt at 0.80 Å beneath it as cut"}, "method": {"name": "r²SCAN on a slab", "program": "dft", "known_error": "In our r²SCAN tests, work functions were 0.2 eV too low on average and up to 0.7 (37 faces of 16 crystals), and five elements' mean surface energies within 21% of measurement; compounds' are untested."}, "notes": ["The surface stress is rough: in our test on one face of a metal, it went from 0.8 to 1.9 N/m with the mesh and the thickness.", "The cut breaks 20.3 Zr–Pt (2.98 to 3.11 Å), 13.5 Zr–Si (2.77 Å), 13.5 Zr–Zr (3.34 to 3.49 Å), 6.8 Pt–Pt (2.92 Å) and 6.8 Pt–Si (2.56 Å) bonds per nm², for the two new faces together.", "The slab is bare and stoichiometric. A learned potential (PET-OMat) chose its cut and starting positions, from which r²SCAN relaxed it. A reconstruction may have been missed, and no other thickness was tried.", "The values leave out spin–orbit coupling."], "structure": {"cell": {"a": 6.629, "b": 3.912, "c": 7.567}, "sites": [["Zr", "4c", 0.024, 0.25, 0.1781], ["Pt", "4c", 0.1453, 0.25, 0.5647], ["Si", "4c", 0.2641, 0.25, 0.8785]], "relaxed_in": "r²SCAN", "starting_structure": "a measured one from the Crystallography Open Database", "slab": {"atoms": 24, "thickness_A": 13.3, "surface_cell": {"a": 3.91, "b": 7.57, "gamma": 90.0}}}, "values": {"surface_energy_J_per_m2": 2.47, "work_function_eV": 2.76, "tensile_surface_stress_averaged_over_directions_N_per_m": -0.2, "outer_atoms_move_out_from_slab_middle_A": {"Zr": -0.23}}, "ground_state": {"method": "r²SCAN", "program": "dft", "energy_above_hull_meV_per_atom": 0, "magnetic_order": "none"}, "run_times": {"this_property": ["The learned potential PET-OMat, first guess at the structure, which DFT may not use (12 atoms): 13 s on 4 vCPUs (AMD EPYC).", "The learned potential PET-OMat, screening and relaxations of candidate slabs, 3 runs (at most 112 atoms): from 43 s (1 face) to 2.4 min (13 faces) on 16 vCPUs (AMD EPYC), summing to 4.0 min.", "r²SCAN relaxation in a fixed cell, 3 runs (cell with vacuum): from 25 s (24 atoms, 50 k-points, 6 steps) to 54 s (60 atoms, 20 k-points, 5 steps) on 16 vCPUs (AMD EPYC), summing to 1.9 min.", "r²SCAN relaxation in a fixed cell (24 atoms, 60 k-points, cell with vacuum, 6 steps): 2.6 min on 4 vCPUs (Intel Xeon 6975P-C).", "r²SCAN single point, 4 runs: from 17 s (12 atoms, 1,120 k-points) to 83 s (60 atoms, 48 k-points, cell with vacuum) on 16 vCPUs (AMD EPYC), summing to 2.6 min.", "r²SCAN single point, 3 runs: from 61 s (12 atoms, 1,134 k-points) to 2.4 min (12 atoms, 1,248 k-points) on 4 vCPUs (Intel Xeon 6975P-C), summing to 4.5 min.", "Together these used 2.7 vCPU-hours.", "These runs were for 4 cuts of its faces together."]}}